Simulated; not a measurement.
{"material": "amorphous Al₀.₉Si₀.₁O₁.₅₅ on GaN", "family": "amorphous insulators on GaN and silicon carbide", "design": {"channel": "GaN", "host": "Al", "guest": "Si", "share": 0.1, "nitrogen": 0}, "what": "one cell of amorphous Al₀.₉Si₀.₁O₁.₅₅", "formula": "Al44O76Si5", "method": "Quenched from the melt with the learned potential PET-MAD, which also gave the vibrations, and relaxed with its cell in r²SCAN (our DFT code). The gap with vibrations is from one snapshot, so its difference from the gap at rest is noisy. A gap is at Γ. It passes over one filled level for every 20 anions, and up to as many empty ones that are spread over fewer than ten atoms. Our DFT code is version 0.2.0, and VASP is version 6.6.1, in our patched build r10. PET-MAD gives forces in two ways, as the gradient of its energy and by a quicker direct prediction, which needn't agree with it. This cell was quenched with the gradient, and the glasses in the method's own check against measurements with the direct forces. The optical permittivity is from r²SCAN in VASP.", "check_against_measurements": {"summary": "Barriers for holes were compared with 18 photoemission values from three groups, mostly of simple oxides on GaN. A change of insulator within one group's values was 0.63 eV off, against 1.03 eV for predicting no change, but among the metal oxides alone it was hardly better than predicting no change. Barriers for electrons failed the same check (1.6 eV off, no better than no change), and oxynitrides, the interface's own dipole and the other properties are unchecked.", "properties": {"barrier for holes": {"bar": "missed, with an error in a change of 0.63 eV, where 0.5 was allowed and predicting no change gives 1.03", "least_change_taken_as_resolved": "0.65 eV"}}, "failed": {"barrier for electrons": "an error in a change of 1.63 eV, against a bar of 0.50 and 1.60 for predicting no change"}}, "known_limit": "Against 12 measured cases on GaN and SiC, ten of this method's conduction edges were within about 0.8 eV, as often high as low. MgO's was about 3 eV too low, and that of an oxide of Al and Ti 1.5 eV too high. So a change in the barrier for electrons between insulators was no better than predicting none.", "caveats": ["By our own rule, a cell is partly crystallised if its cations' strongest Bragg peak is over half a perfect crystal's. Glassy ones have 0.15 to 0.4 of it, and some lie between.", "The hybrid's gaps of these glasses can miss those of real films by about 2 eV either way. Silica's is 9.9 eV against a measured 8.9 (Afanas'ev and Stesmans, 2000), and MgO's barriers on GaN are 2.3 eV for holes and 0.1 for electrons, against a measured 1.2 and 2.8 (Supardan and colleagues, 2019)."], "quench_ps": 13.8, "partly_crystallised": false, "density_g_cm3": 2.898, "optical_permittivity_zz": 2.61, "gap_ev": {"r2scan": 4.602, "hse06": 5.685, "dielectric_dependent_pbe0": 7.782, "dielectric_dependent_pbe0_with_vibrations": 7.485}, "cations": {"Al": {"anions_around": 4.591, "median_bond_angstrom": 1.813}, "Si": {"anions_around": 4.2, "median_bond_angstrom": 1.638}}, "largest_force_left_ev_angstrom": 0.029, "structure_from_learned_potential": {"lattice_angstrom": [[11.331, 0.0, 0.0], [0.0, 11.331, 0.0], [0.0, 0.0, 11.331]], "sites_fractional": [["O", 0.4218, 0.7494, 0.8727], ["O", 0.1775, 0.4491, 0.9282], ["O", 0.3254, 0.5546, 0.7708], ["O", 0.5149, 0.4206, 0.1926], ["O", 0.6789, 0.0971, 0.4512], ["O", 0.2355, 0.6669, 0.5999], ["O", 0.6896, 0.3231, 0.8239], ["Al", 0.5638, 0.3488, 0.9075], ["O", 0.3184, 0.7847, 0.1701], ["O", 0.415, 0.5712, 0.5342], ["O", 0.9974, 0.3055, 0.4966], ["O", 0.373, 0.3377, 0.6235], ["O", 0.1651, 0.5449, 0.1624], ["O", 0.3663, 0.1219, 0.7314], ["Al", 0.9485, 0.9094, 0.3674], ["O", 0.0895, 0.9575, 0.0124], ["Al", 0.3052, 0.126, 0.2564], ["Al", 0.8331, 0.2637, 0.8412], ["Si", 0.8264, 0.73, 0.861], ["Al", 0.3217, 0.6694, 0.4491], ["O", 0.7638, 0.7572, 0.1587], ["Al", 0.7608, 0.9717, 0.4992], ["Al", 0.1699, 0.5946, 0.0073], ["Al", 0.4109, 0.9786, 0.7048], ["Al", 0.5577, 0.1062, 0.0904], ["Si", 0.6338, 0.8238, 0.7056], ["Al", 0.8987, 0.2381, 0.1462], ["O", 0.9624, 0.7768, 0.4479], ["O", 0.1096, 0.2109, 0.9477], ["Al", 0.4866, 0.2892, 0.2842], ["Al", 0.8397, 0.4844, 0.9951], ["Al", 0.9392, 0.7233, 0.1355], ["O", 0.9219, 0.3818, 0.899], ["O", 0.8629, 0.433, 0.3191], ["Al", 0.5667, 0.5738, 0.5673], ["Si", 0.4302, 0.2464, 0.7155], ["Al", 0.3267, 0.3056, 0.4724], ["O", 0.5625, 0.8856, 0.2427], ["O", 0.6923, 0.0579, 0.1731], ["O", 0.8619, 0.192, 0.2989], ["Al", 0.6532, 0.3684, 0.1375], ["O", 0.5849, 0.258, 0.0324], ["Al", 0.7074, 0.9008, 0.2193], ["O", 0.6295, 0.465, 0.648], ["Si", 0.9212, 0.6446, 0.4131], ["O", 0.847, 0.2589, 0.6826], ["Al", 0.42, 0.8476, 0.2609], ["O", 0.5588, 0.6508, 0.234], ["O", 0.2348, 0.9779, 0.5282], ["O", 0.2646, 0.3154, 0.1585], ["Al", 0.2493, 0.4393, 0.2522], ["Al", 0.7022, 0.3322, 0.6533], ["O", 0.7026, 0.9114, 0.6219], ["Al", 0.213, 0.6904, 0.226], ["Al", 0.1445, 0.2416, 0.0996], ["O", 0.3497, 0.9865, 0.3137], ["O", 0.5779, 0.7237, 0.024], ["O", 0.1813, 0.7211, 0.3838], ["O", 0.3272, 0.5775, 0.011], ["Al", 0.4835, 0.532, 0.2977], ["O", 0.4059, 0.7966, 0.4189], ["O", 0.7033, 0.5295, 0.0964], ["Al", 0.9999, 0.2379, 0.6406], ["Al", 0.7367, 0.4767, 0.4125], ["O", 0.4223, 0.3153, 0.8421], ["O", 0.9458, 0.5585, 0.0803], ["O", 0.9167, 0.7811, 0.9669], ["O", 0.7904, 0.6155, 0.4519], ["Al", 0.0565, 0.0013, 0.1679], ["Al", 0.0738, 0.3472, 0.8725], ["O", 0.0219, 0.3314, 0.1478], ["O", 0.5316, 0.9861, 0.9992], ["O", 0.3335, 0.5876, 0.3056], ["O", 0.9606, 0.6335, 0.2761], ["O", 0.906, 0.9754, 0.5431], ["Al", 0.0141, 0.0758, 0.9336], ["O", 0.0859, 0.329, 0.7239], ["O", 0.1642, 0.7115, 0.8776], ["Al", 0.0798, 0.437, 0.4757], ["O", 0.9683, 0.8706, 0.2108], ["Al", 0.8747, 0.3034, 0.4048], ["O", 0.2884, 0.8866, 0.7331], ["O", 0.24, 0.1903, 0.3986], ["Al", 0.5468, 0.132, 0.5239], ["O", 0.5879, 0.7102, 0.6393], ["O", 0.5059, 0.4906, 0.9307], ["O", 0.0412, 0.9722, 0.7902], ["Al", 0.141, 0.0849, 0.4597], ["O", 0.5882, 0.5133, 0.4147], ["Al", 0.1584, 0.9668, 0.6726], ["O", 0.8002, 0.5956, 0.8892], ["O", 0.9595, 0.1061, 0.0992], ["Al", 0.2888, 0.7234, 0.7781], ["O", 0.1816, 0.1026, 0.1675], ["O", 0.0176, 0.5789, 0.5046], ["Al", 0.3062, 0.5076, 0.6254], ["O", 0.5659, 0.2166, 0.657], ["O", 0.7969, 0.337, 0.0813], ["O", 0.1081, 0.4347, 0.3279], ["O", 0.4484, 0.1608, 0.1971], ["O", 0.2203, 0.4261, 0.5253], ["O", 0.4655, 0.2201, 0.4323], ["O", 0.469, 0.0, 0.5567], ["O", 0.0881, 0.1115, 0.6055], ["Al", 0.7153, 0.1407, 0.3023], ["Al", 0.9468, 0.8966, 0.6764], ["O", 0.5325, 0.9109, 0.7679], ["Al", 0.0056, 0.4827, 0.2119], ["Al", 0.3638, 0.9398, 0.4586], ["O", 0.6463, 0.2751, 0.2717], ["Al", 0.0758, 0.8166, 0.9561], ["O", 0.7899, 0.9262, 0.3516], ["O", 0.1007, 0.7277, 0.0894], ["O", 0.6917, 0.8007, 0.8423], ["Al", 0.3394, 0.461, 0.8979], ["O", 0.0813, 0.8387, 0.6232], ["O", 0.8815, 0.7722, 0.7375], ["Si", 0.6543, 0.662, 0.1326], ["Al", 0.4617, 0.6349, 0.97], ["Al", 0.1044, 0.7238, 0.5238], ["O", 0.056, 0.02, 0.3463], ["O", 0.3708, 0.3849, 0.3456], ["Al", 0.5399, 0.8543, 0.9227], ["O", 0.7517, 0.341, 0.4933], ["O", 0.881, 0.1282, 0.8805]]}, "structure_after_r2scan": {"lattice_angstrom": [[11.637, 0.18, 0.148], [0.18, 10.904, -0.037], [0.148, -0.037, 11.491]], "sites_fractional": [["O", 0.4157, 0.7825, 0.8998], ["O", 0.1788, 0.4521, 0.9194], ["O", 0.3182, 0.5722, 0.7575], ["O", 0.5227, 0.4238, 0.2077], ["O", 0.677, 0.091, 0.4564], ["O", 0.2108, 0.6313, 0.5464], ["O", 0.6863, 0.3397, 0.8287], ["Al", 0.5608, 0.3718, 0.9221], ["O", 0.362, 0.7557, 0.1478], ["O", 0.4058, 0.571, 0.5317], ["O", 0.9965, 0.2979, 0.5011], ["O", 0.3833, 0.345, 0.6247], ["O", 0.1898, 0.5353, 0.1501], ["O", 0.3706, 0.1285, 0.7355], ["Al", 0.9445, 0.9055, 0.3623], ["O", 0.0706, 0.9601, 0.0001], ["Al", 0.3117, 0.1253, 0.2464], ["Al", 0.8305, 0.2706, 0.846], ["Si", 0.8196, 0.7303, 0.8568], ["Al", 0.3141, 0.6639, 0.4337], ["O", 0.7655, 0.7617, 0.1496], ["Al", 0.7557, 0.9574, 0.494], ["Al", 0.1422, 0.6055, 0.9975], ["Al", 0.4, 0.9746, 0.7046], ["Al", 0.5726, 0.1175, 0.0978], ["Si", 0.6231, 0.8287, 0.7076], ["Al", 0.9058, 0.2505, 0.1725], ["O", 0.9576, 0.7565, 0.4146], ["O", 0.1065, 0.2153, 0.9621], ["Al", 0.4959, 0.2853, 0.2992], ["Al", 0.8509, 0.4892, 0.0051], ["Al", 0.9536, 0.7293, 0.1308], ["O", 0.9234, 0.3823, 0.9046], ["O", 0.854, 0.4561, 0.3727], ["Al", 0.5465, 0.5836, 0.5709], ["Si", 0.4363, 0.2538, 0.72], ["Al", 0.3283, 0.2898, 0.4786], ["O", 0.576, 0.9013, 0.248], ["O", 0.7079, 0.0678, 0.1698], ["O", 0.8629, 0.2004, 0.3145], ["Al", 0.6616, 0.3732, 0.151], ["O", 0.5983, 0.2742, 0.0391], ["Al", 0.717, 0.908, 0.2113], ["O", 0.6513, 0.4819, 0.6276], ["Si", 0.9017, 0.6129, 0.3989], ["O", 0.8473, 0.2551, 0.6916], ["Al", 0.4479, 0.8311, 0.2545], ["O", 0.5596, 0.6681, 0.2324], ["O", 0.2401, 0.9586, 0.5196], ["O", 0.2673, 0.2917, 0.1717], ["Al", 0.2667, 0.4314, 0.255], ["Al", 0.7, 0.328, 0.6631], ["O", 0.6937, 0.9066, 0.6177], ["Al", 0.2284, 0.6921, 0.2045], ["Al", 0.1465, 0.232, 0.1097], ["O", 0.3573, 0.9737, 0.2997], ["O", 0.5766, 0.7347, 0.0265], ["O", 0.1869, 0.7305, 0.3522], ["O", 0.2951, 0.6228, 0.9716], ["Al", 0.4969, 0.5444, 0.3038], ["O", 0.4129, 0.7833, 0.4066], ["O", 0.7069, 0.5341, 0.1003], ["Al", 0.9988, 0.2248, 0.6424], ["Al", 0.7238, 0.4876, 0.474], ["O", 0.4339, 0.3343, 0.841], ["O", 0.9817, 0.565, 0.0544], ["O", 0.9078, 0.7905, 0.9536], ["O", 0.7797, 0.6388, 0.467], ["Al", 0.0623, 0.9893, 0.1666], ["Al", 0.0752, 0.3474, 0.8752], ["O", 0.0304, 0.3362, 0.161], ["O", 0.5482, 0.0016, 0.0016], ["O", 0.3441, 0.5797, 0.297], ["O", 0.9468, 0.6125, 0.2561], ["O", 0.8978, 0.9554, 0.5306], ["Al", 0.9992, 0.0997, 0.967], ["O", 0.0799, 0.3053, 0.7337], ["O", 0.1366, 0.7225, 0.8717], ["Al", 0.0863, 0.4246, 0.4717], ["O", 0.9581, 0.8757, 0.203], ["Al", 0.8684, 0.3076, 0.4268], ["O", 0.2802, 0.8784, 0.7333], ["O", 0.2458, 0.174, 0.398], ["Al", 0.5496, 0.1225, 0.5341], ["O", 0.5623, 0.7165, 0.6509], ["O", 0.478, 0.5105, 0.9612], ["O", 0.0318, 0.9367, 0.767], ["Al", 0.1447, 0.069, 0.4529], ["O", 0.587, 0.5274, 0.4226], ["Al", 0.1531, 0.9384, 0.6542], ["O", 0.7972, 0.5957, 0.9007], ["O", 0.9694, 0.1161, 0.1208], ["Al", 0.2882, 0.7306, 0.8277], ["O", 0.1888, 0.0824, 0.1636], ["O", 0.0068, 0.5639, 0.4893], ["Al", 0.2927, 0.5085, 0.6158], ["O", 0.5702, 0.2171, 0.6637], ["O", 0.8102, 0.3477, 0.1026], ["O", 0.1264, 0.4415, 0.3275], ["O", 0.4593, 0.1623, 0.2023], ["O", 0.2134, 0.3934, 0.538], ["O", 0.4692, 0.2095, 0.4422], ["O", 0.4622, 0.9916, 0.5576], ["O", 0.0825, 0.0902, 0.5968], ["Al", 0.7246, 0.1337, 0.3114], ["Al", 0.9445, 0.8678, 0.6526], ["O", 0.5269, 0.9236, 0.7712], ["Al", 0.0454, 0.4929, 0.2002], ["Al", 0.3709, 0.9357, 0.4468], ["O", 0.6507, 0.2715, 0.2802], ["Al", 0.0419, 0.8484, 0.8969], ["O", 0.7913, 0.9384, 0.3426], ["O", 0.1125, 0.7357, 0.1058], ["O", 0.6874, 0.8038, 0.837], ["Al", 0.3357, 0.4837, 0.8894], ["O", 0.0766, 0.8183, 0.5899], ["O", 0.8746, 0.7552, 0.7298], ["Si", 0.6555, 0.6728, 0.1279], ["Al", 0.4303, 0.6741, 0.017], ["Al", 0.0923, 0.7063, 0.4806], ["O", 0.0593, 0.0073, 0.3432], ["O", 0.3695, 0.3706, 0.3529], ["Al", 0.5445, 0.8675, 0.9248], ["O", 0.7425, 0.3231, 0.5089], ["O", 0.8756, 0.1316, 0.8976]]}, "run_times": ["r²SCAN and HSE06 on the channel's crystal in our DFT code (4 atoms): 11 s on 16 vCPUs (Intel Xeon).", "melt and quench of the insulator on the channel with PET-MAD, 10 runs (307 atoms): 721 to 2,432 s each on 16 vCPUs (AMD EPYC, Intel Xeon).", "r²SCAN relaxation of the stack in our DFT code, 10 runs (397 atoms): 259 to 775 s each on 16 vCPUs (AMD EPYC, Intel Xeon).", "melt, quench and vibrations of the glass with PET-MAD, on its energy's gradient, 6 runs (125 atoms): 4,463 to 4,611 s each on 4 vCPUs (AMD EPYC).", "r²SCAN relaxation of the glass in our DFT code, 6 runs (125 atoms): 143 to 1,448 s each on 16 vCPUs (AMD EPYC, Intel Xeon).", "levels of the glass in our DFT code, once with HSE06 and twice with dielectric-dependent PBE0, 6 runs (125 atoms): 157 to 767 s each on 16 vCPUs (AMD EPYC, Intel Xeon)."]}